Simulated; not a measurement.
{"material": "amorphous Mg₀.₆La₀.₄O₁.₂ on GaN", "family": "amorphous insulators on GaN and silicon carbide", "design": {"channel": "GaN", "host": "Mg", "guest": "La", "share": 0.4, "nitrogen": 0}, "what": "one periodic stack of amorphous Mg₀.₆La₀.₄O₁.₂ and GaN(0001), with two interfaces", "formula": "Ga120La20Mg30H18N120O69", "method": "Quenched from the melt with the learned potential PET-MAD, and partly relaxed in r²SCAN with the channel's inner planes held. The barriers use this stack's line-up, HSE06 edges for the channel, and dielectric-dependent PBE0 edges for the vibrating glass. The channel is two mirrored halves, whose backs are capped with hydrogen and face each other across a gap.", "check_against_measurements": {"summary": "Barriers for holes were compared with 18 photoemission values from three groups, mostly of simple oxides on GaN. A change of insulator within one group's values was 0.63 eV off, against 1.03 eV for predicting no change, but among the metal oxides alone it was hardly better than predicting no change. Barriers for electrons failed the same check (1.6 eV off, no better than no change), and oxynitrides, the interface's own dipole and the other properties are unchecked.", "properties": {"barrier for holes": {"bar": "missed, with an error in a change of 0.63 eV, where 0.5 was allowed and predicting no change gives 1.03", "least_change_taken_as_resolved": "0.65 eV"}}, "failed": {"barrier for electrons": "an error in a change of 1.63 eV, against a bar of 0.50 and 1.60 for predicting no change"}}, "known_limit": "Against 12 measured cases on GaN and SiC, ten of this method's conduction edges were within about 0.8 eV, as often high as low. MgO's was about 3 eV too low, and that of an oxide of Al and Ti 1.5 eV too high. So a change in the barrier for electrons between insulators was no better than predicting none.", "caveats": ["By our own rule, a cell is partly crystallised if its cations' strongest Bragg peak is over half a perfect crystal's. Glassy ones have 0.15 to 0.4 of it, and some lie between.", "The hybrid's gaps of these glasses can miss those of real films by about 2 eV either way. Silica's is 9.9 eV against a measured 8.9 (Afanas'ev and Stesmans, 2000), and MgO's barriers on GaN are 2.3 eV for holes and 0.1 for electrons, against a measured 1.2 and 2.8 (Supardan and colleagues, 2019)."], "why_null": "On GaN, this method put the conduction edge about 3 eV too low for MgO, and 1.5 eV too high for an oxide of Al and Ti, so it gives no barrier for electrons for insulators like those.", "against_photoemission": "This very pair wasn't compared. In the check's MgO on GaN, the insulator's conduction edge over the channel's valence edge is 2.91 eV below one group's measured value, and the barrier for holes is 1.12 eV above one group's measured value. This design may miss by another amount.", "quench_ps": 13.8, "partly_crystallised": false, "strongest_bragg_peak_of_the_cations": 0.293, "barriers_ev": {"electrons": null, "holes": 0.863}, "r2scan_gap_at_one_k_point_ev": 2.405, "largest_force_left_ev_angstrom": 0.037, "structure_from_learned_potential": {"lattice_angstrom": [[9.567, 5.524, 0.0], [-9.567, 5.524, 0.0], [0.0, 0.0, 45.873]], "sites_fractional": [["Ga", 0.0024, 0.4989, 0.614], ["Ga", 0.1677, 0.8357, 0.6109], ["Ga", 0.9991, 0.9984, 0.6129], ["Ga", 0.1692, 0.3302, 0.6096], ["Ga", 0.3351, 0.6674, 0.6116], ["Ga", 0.3341, 0.1648, 0.6109], ["Ga", 0.5029, 0.5029, 0.6102], ["Ga", 0.6684, 0.8332, 0.6115], ["Ga", 0.5016, 0.0003, 0.6104], ["Ga", 0.6711, 0.3349, 0.6106], ["Ga", 0.8352, 0.6656, 0.6128], ["Ga", 0.8314, 0.1619, 0.6091], ["N", 0.1669, 0.666, 0.5985], ["N", 0.3352, 0.9998, 0.5969], ["N", 0.1664, 0.1621, 0.5973], ["N", 0.335, 0.5008, 0.5972], ["N", 0.5014, 0.8328, 0.5975], ["N", 0.5019, 0.3344, 0.5977], ["N", 0.6702, 0.6673, 0.5975], ["N", 0.8343, 0.9972, 0.597], ["N", 0.6669, 0.1668, 0.5966], ["N", 0.8386, 0.5015, 0.5983], ["N", 0.9994, 0.8325, 0.598], ["N", 0.0008, 0.3327, 0.5979], ["Ga", 0.1664, 0.6662, 0.5555], ["Ga", 0.3335, 0.9998, 0.5546], ["Ga", 0.1662, 0.1653, 0.5549], ["Ga", 0.3337, 0.5005, 0.5547], ["Ga", 0.5003, 0.8331, 0.5549], ["Ga", 0.5002, 0.3333, 0.5549], ["Ga", 0.6677, 0.6671, 0.555], ["Ga", 0.8338, 0.9992, 0.5547], ["Ga", 0.6664, 0.1667, 0.5544], ["Ga", 0.8348, 0.5009, 0.5554], ["Ga", 0.9996, 0.8333, 0.5554], ["Ga", 0.0002, 0.3341, 0.5551], ["N", 0.0, 0.5, 0.5411], ["N", 0.1667, 0.8333, 0.5411], ["N", 0.0, 0.0, 0.5411], ["N", 0.1667, 0.3333, 0.5411], ["N", 0.3333, 0.6667, 0.5411], ["N", 0.3333, 0.1667, 0.5411], ["N", 0.5, 0.5, 0.5411], ["N", 0.6667, 0.8333, 0.5411], ["N", 0.5, 0.0, 0.5411], ["N", 0.6667, 0.3333, 0.5411], ["N", 0.8333, 0.6667, 0.5411], ["N", 0.8333, 0.1667, 0.5411], ["Ga", 0.0, 0.5, 0.4984], ["Ga", 0.1667, 0.8333, 0.4984], ["Ga", 0.0, 0.0, 0.4984], ["Ga", 0.1667, 0.3333, 0.4984], ["Ga", 0.3333, 0.6667, 0.4984], ["Ga", 0.3333, 0.1667, 0.4984], ["Ga", 0.5, 0.5, 0.4984], ["Ga", 0.6667, 0.8333, 0.4984], ["Ga", 0.5, 0.0, 0.4984], ["Ga", 0.6667, 0.3333, 0.4984], ["Ga", 0.8333, 0.6667, 0.4984], ["Ga", 0.8333, 0.1667, 0.4984], ["N", 0.1667, 0.6667, 0.4844], ["N", 0.3333, 1.0, 0.4844], ["N", 0.1667, 0.1667, 0.4844], ["N", 0.3333, 0.5, 0.4844], ["N", 0.5, 0.8333, 0.4844], ["N", 0.5, 0.3333, 0.4844], ["N", 0.6667, 0.6667, 0.4844], ["N", 0.8333, 1.0, 0.4844], ["N", 0.6667, 0.1667, 0.4844], ["N", 0.8333, 0.5, 0.4844], ["N", 0.0, 0.8333, 0.4844], ["N", 1.0, 0.3333, 0.4844], ["Ga", 0.1667, 0.6667, 0.4418], ["Ga", 0.3333, 1.0, 0.4418], ["Ga", 0.1667, 0.1667, 0.4418], ["Ga", 0.3333, 0.5, 0.4418], ["Ga", 0.5, 0.8333, 0.4418], ["Ga", 0.5, 0.3333, 0.4418], ["Ga", 0.6667, 0.6667, 0.4418], ["Ga", 0.8333, 1.0, 0.4418], ["Ga", 0.6667, 0.1667, 0.4418], ["Ga", 0.8333, 0.5, 0.4418], ["Ga", 0.0, 0.8333, 0.4418], ["Ga", 1.0, 0.3333, 0.4418], ["N", 0.0, 0.5, 0.4278], ["N", 0.1667, 0.8333, 0.4278], ["N", 0.0, 0.0, 0.4278], ["N", 0.1667, 0.3333, 0.4278], ["N", 0.3333, 0.6667, 0.4278], ["N", 0.3333, 0.1667, 0.4278], ["N", 0.5, 0.5, 0.4278], ["N", 0.6667, 0.8333, 0.4278], ["N", 0.5, 0.0, 0.4278], ["N", 0.6667, 0.3333, 0.4278], ["N", 0.8333, 0.6667, 0.4278], ["N", 0.8333, 0.1667, 0.4278], ["Ga", 0.0, 0.5, 0.3852], ["Ga", 0.1667, 0.8333, 0.3852], ["Ga", 0.0, 0.0, 0.3852], ["Ga", 0.1667, 0.3333, 0.3852], ["Ga", 0.3333, 0.6667, 0.3852], ["Ga", 0.3333, 0.1667, 0.3852], ["Ga", 0.5, 0.5, 0.3852], ["Ga", 0.6667, 0.8333, 0.3852], ["Ga", 0.5, 0.0, 0.3852], ["Ga", 0.6667, 0.3333, 0.3852], ["Ga", 0.8333, 0.6667, 0.3852], ["Ga", 0.8333, 0.1667, 0.3852], ["N", 0.1667, 0.6667, 0.3712], ["N", 0.3333, 1.0, 0.3712], ["N", 0.1667, 0.1667, 0.3712], ["N", 0.3333, 0.5, 0.3712], ["N", 0.5, 0.8333, 0.3712], ["N", 0.5, 0.3333, 0.3712], ["N", 0.6667, 0.6667, 0.3712], ["N", 0.8333, 1.0, 0.3712], ["N", 0.6667, 0.1667, 0.3712], ["N", 0.8333, 0.5, 0.3712], ["N", 0.0, 0.8333, 0.3712], ["N", 1.0, 0.3333, 0.3712], ["H", 0.3333, 1.0, 0.349], ["H", 0.1667, 0.1667, 0.349], ["H", 0.3333, 0.5, 0.349], ["H", 0.5, 0.8333, 0.349], ["H", 0.6667, 0.6667, 0.349], ["H", 0.6667, 0.1667, 0.349], ["H", 0.8333, 0.5, 0.349], ["H", 0.0, 0.8333, 0.349], ["H", 1.0, 0.3333, 0.349], ["Ga", 0.0025, 0.4986, 0.0004], ["Ga", 0.1711, 0.8347, 0.9971], ["Ga", 0.0047, 0.9986, 0.9986], ["Ga", 0.1645, 0.3294, 0.0002], ["Ga", 0.3325, 0.6652, 0.9995], ["Ga", 0.3403, 0.1717, 0.998], ["Ga", 0.5037, 0.4998, 0.0006], ["Ga", 0.6643, 0.8324, 0.0101], ["Ga", 0.502, 0.0017, 0.003], ["Ga", 0.671, 0.3367, 0.9992], ["Ga", 0.8343, 0.6705, 0.0008], ["Ga", 0.8311, 0.164, 0.9983], ["N", 0.1684, 0.668, 0.0135], ["N", 0.333, 0.0017, 0.0132], ["N", 0.1691, 0.1653, 0.0132], ["N", 0.3332, 0.4979, 0.0135], ["N", 0.4965, 0.8304, 0.0159], ["N", 0.5048, 0.3348, 0.0141], ["N", 0.667, 0.6664, 0.0156], ["N", 0.8355, 0.9995, 0.0132], ["N", 0.6708, 0.1703, 0.0144], ["N", 0.836, 0.5031, 0.0135], ["N", 0.005, 0.8344, 0.0135], ["N", 0.9979, 0.3288, 0.0138], ["Ga", 0.1667, 0.6674, 0.0562], ["Ga", 0.3317, 0.0002, 0.0561], ["Ga", 0.1678, 0.1668, 0.056], ["Ga", 0.3331, 0.4997, 0.0563], ["Ga", 0.497, 0.8325, 0.0584], ["Ga", 0.5004, 0.3326, 0.0564], ["Ga", 0.6666, 0.664, 0.0583], ["Ga", 0.8369, 0.0032, 0.0572], ["Ga", 0.6681, 0.1682, 0.0567], ["Ga", 0.8335, 0.4998, 0.0563], ["Ga", 0.0016, 0.8338, 0.0561], ["Ga", 0.9999, 0.333, 0.0564], ["N", 0.0, 0.5, 0.0706], ["N", 0.1667, 0.8333, 0.0706], ["N", 0.0, 0.0, 0.0706], ["N", 0.1667, 0.3333, 0.0706], ["N", 0.3333, 0.6667, 0.0706], ["N", 0.3333, 0.1667, 0.0706], ["N", 0.5, 0.5, 0.0706], ["N", 0.6667, 0.8333, 0.0706], ["N", 0.5, 0.0, 0.0706], ["N", 0.6667, 0.3333, 0.0706], ["N", 0.8333, 0.6667, 0.0706], ["N", 0.8333, 0.1667, 0.0706], ["Ga", 0.0, 0.5, 0.1132], ["Ga", 0.1667, 0.8333, 0.1132], ["Ga", 0.0, 0.0, 0.1132], ["Ga", 0.1667, 0.3333, 0.1132], ["Ga", 0.3333, 0.6667, 0.1132], ["Ga", 0.3333, 0.1667, 0.1132], ["Ga", 0.5, 0.5, 0.1132], ["Ga", 0.6667, 0.8333, 0.1132], ["Ga", 0.5, 0.0, 0.1132], ["Ga", 0.6667, 0.3333, 0.1132], ["Ga", 0.8333, 0.6667, 0.1132], ["Ga", 0.8333, 0.1667, 0.1132], ["N", 0.1667, 0.6667, 0.1272], ["N", 0.3333, 1.0, 0.1272], ["N", 0.1667, 0.1667, 0.1272], ["N", 0.3333, 0.5, 0.1272], ["N", 0.5, 0.8333, 0.1272], ["N", 0.5, 0.3333, 0.1272], ["N", 0.6667, 0.6667, 0.1272], ["N", 0.8333, 1.0, 0.1272], ["N", 0.6667, 0.1667, 0.1272], ["N", 0.8333, 0.5, 0.1272], ["N", 0.0, 0.8333, 0.1272], ["N", 1.0, 0.3333, 0.1272], ["Ga", 0.1667, 0.6667, 0.1698], ["Ga", 0.3333, 1.0, 0.1698], ["Ga", 0.1667, 0.1667, 0.1698], ["Ga", 0.3333, 0.5, 0.1698], ["Ga", 0.5, 0.8333, 0.1698], ["Ga", 0.5, 0.3333, 0.1698], ["Ga", 0.6667, 0.6667, 0.1698], ["Ga", 0.8333, 1.0, 0.1698], ["Ga", 0.6667, 0.1667, 0.1698], ["Ga", 0.8333, 0.5, 0.1698], ["Ga", 0.0, 0.8333, 0.1698], ["Ga", 1.0, 0.3333, 0.1698], ["N", 0.0, 0.5, 0.1838], ["N", 0.1667, 0.8333, 0.1838], ["N", 0.0, 0.0, 0.1838], ["N", 0.1667, 0.3333, 0.1838], ["N", 0.3333, 0.6667, 0.1838], ["N", 0.3333, 0.1667, 0.1838], ["N", 0.5, 0.5, 0.1838], ["N", 0.6667, 0.8333, 0.1838], ["N", 0.5, 0.0, 0.1838], ["N", 0.6667, 0.3333, 0.1838], ["N", 0.8333, 0.6667, 0.1838], ["N", 0.8333, 0.1667, 0.1838], ["Ga", 0.0, 0.5, 0.2265], ["Ga", 0.1667, 0.8333, 0.2265], ["Ga", 0.0, 0.0, 0.2265], ["Ga", 0.1667, 0.3333, 0.2265], ["Ga", 0.3333, 0.6667, 0.2265], ["Ga", 0.3333, 0.1667, 0.2265], ["Ga", 0.5, 0.5, 0.2265], ["Ga", 0.6667, 0.8333, 0.2265], ["Ga", 0.5, 0.0, 0.2265], ["Ga", 0.6667, 0.3333, 0.2265], ["Ga", 0.8333, 0.6667, 0.2265], ["Ga", 0.8333, 0.1667, 0.2265], ["N", 0.1667, 0.6667, 0.2404], ["N", 0.3333, 1.0, 0.2404], ["N", 0.1667, 0.1667, 0.2404], ["N", 0.3333, 0.5, 0.2404], ["N", 0.5, 0.8333, 0.2404], ["N", 0.5, 0.3333, 0.2404], ["N", 0.6667, 0.6667, 0.2404], ["N", 0.8333, 1.0, 0.2404], ["N", 0.6667, 0.1667, 0.2404], ["N", 0.8333, 0.5, 0.2404], ["N", 0.0, 0.8333, 0.2404], ["N", 1.0, 0.3333, 0.2404], ["H", 0.3333, 1.0, 0.2627], ["H", 0.1667, 0.1667, 0.2627], ["H", 0.3333, 0.5, 0.2627], ["H", 0.5, 0.8333, 0.2627], ["H", 0.6667, 0.6667, 0.2627], ["H", 0.6667, 0.1667, 0.2627], ["H", 0.8333, 0.5, 0.2627], ["H", 0.0, 0.8333, 0.2627], ["H", 1.0, 0.3333, 0.2627], ["O", 0.4457, 0.2296, 0.8283], ["La", 0.1627, 0.8546, 0.7314], ["O", 0.6962, 0.6699, 0.7122], ["La", 0.2131, 0.535, 0.8835], ["O", 0.4538, 0.6591, 0.7437], ["O", 0.5496, 0.378, 0.7049], ["Mg", 0.7344, 0.1021, 0.7314], ["O", 0.0767, 0.531, 0.8397], ["O", 0.9777, 0.199, 0.6995], ["O", 0.1607, 0.331, 0.9592], ["O", 0.0154, 0.4904, 0.6551], ["O", 0.348, 0.666, 0.9595], ["O", 0.031, 0.6874, 0.6973], ["O", 0.1771, 0.8242, 0.9564], ["Mg", 0.9888, 0.3235, 0.943], ["O", 0.0005, 0.9969, 0.9585], ["O", 0.7519, 0.8285, 0.7697], ["Mg", 0.8291, 0.0039, 0.6741], ["O", 0.6981, 0.227, 0.7072], ["La", 0.4083, 0.9816, 0.7904], ["O", 0.8771, 0.2049, 0.8442], ["Mg", 0.8122, 0.602, 0.8687], ["O", 0.9933, 0.0315, 0.814], ["O", 0.8257, 0.1583, 0.9578], ["O", 0.004, 0.489, 0.9604], ["Mg", 0.7927, 0.6637, 0.7508], ["La", 0.3893, 0.0535, 0.8654], ["O", 0.0215, 0.9437, 0.7107], ["O", 0.9391, 0.0177, 0.8905], ["Mg", 0.0066, 0.2014, 0.8742], ["O", 0.8244, 0.1539, 0.6493], ["O", 0.5042, 0.5075, 0.6513], ["La", 0.8131, 0.4874, 0.694], ["Mg", 0.9972, 0.8246, 0.672], ["O", 0.3257, 0.0717, 0.7074], ["O", 0.8213, 0.6881, 0.9614], ["Mg", 0.1128, 0.7291, 0.8557], ["O", 0.4282, 0.6241, 0.8602], ["O", 0.8785, 0.1589, 0.7648], ["La", 0.725, 0.0041, 0.8013], ["O", 0.4671, 0.7767, 0.8046], ["O", 0.6703, 0.3317, 0.6509], ["O", 0.9762, 0.7794, 0.7732], ["O", 0.7246, 0.3834, 0.873], ["Mg", 0.9068, 0.915, 0.8508], ["O", 0.5084, 0.0046, 0.651], ["Mg", 0.6556, 0.1575, 0.945], ["La", 0.5526, 0.3869, 0.9263], ["La", 0.3673, 0.2734, 0.7799], ["O", 0.1728, 0.3277, 0.6498], ["O", 0.8301, 0.6659, 0.6534], ["La", 0.9928, 0.5875, 0.7923], ["O", 0.5529, 0.0858, 0.9069], ["O", 0.7851, 0.4067, 0.8045], ["O", 0.2342, 0.887, 0.8283], ["O", 0.3568, 0.1985, 0.9581], ["O", 0.9921, 0.6065, 0.8878], ["O", 0.5961, 0.5, 0.7661], ["La", 0.7892, 0.8502, 0.9335], ["Mg", 0.9075, 0.4021, 0.8669], ["Mg", 0.5069, 0.3396, 0.6642], ["O", 0.3428, 0.8267, 0.6973], ["Mg", 0.6707, 0.6725, 0.6692], ["Mg", 0.1757, 0.6856, 0.6707], ["O", 0.9577, 0.7688, 0.8434], ["Mg", 0.081, 0.9045, 0.809], ["Mg", 0.9974, 0.3072, 0.6631], ["O", 0.5801, 0.9734, 0.7582], ["O", 0.3007, 0.4163, 0.7052], ["Mg", 0.5008, 0.5098, 0.7253], ["O", 0.6692, 0.9371, 0.7038], ["O", 0.1277, 0.49, 0.7766], ["Mg", 0.5058, 0.8446, 0.6717], ["La", 0.9891, 0.0127, 0.7588], ["O", 0.3383, 0.4349, 0.909], ["Mg", 0.4351, 0.7951, 0.8451], ["La", 0.9717, 0.6439, 0.9354], ["Mg", 0.6511, 0.8004, 0.7333], ["O", 0.5143, 0.5124, 0.9609], ["O", 0.3451, 0.1648, 0.6511], ["La", 0.0782, 0.3133, 0.8101], ["O", 0.3505, 0.4496, 0.8058], ["O", 0.9845, 0.329, 0.9002], ["La", 0.3882, 0.8519, 0.93], ["O", 0.7369, 0.6663, 0.901], ["O", 0.5244, 0.2034, 0.7632], ["Mg", 0.6912, 0.3821, 0.7675], ["O", 0.5504, 0.0084, 0.8399], ["O", 0.2759, 0.7763, 0.7625], ["O", 0.636, 0.5419, 0.8432], ["O", 0.5229, 0.9927, 0.9644], ["Mg", 0.515, 0.2002, 0.721], ["O", 0.6757, 0.3338, 0.9585], ["O", 0.3012, 0.7917, 0.8779], ["Mg", 0.3305, 0.4946, 0.6659], ["La", 0.5879, 0.6466, 0.8047], ["Mg", 0.3418, 0.4972, 0.9482], ["La", 0.1794, 0.159, 0.9288], ["Mg", 0.6156, 0.7142, 0.8767], ["O", 0.1706, 0.8459, 0.6511], ["La", 0.706, 0.0523, 0.8789], ["O", 0.1641, 0.2517, 0.7596], ["O", 0.9889, 0.9907, 0.6534], ["Mg", 0.6726, 0.168, 0.6666], ["Mg", 0.3432, 0.99, 0.6705], ["Mg", 0.6495, 0.3657, 0.8342], ["Mg", 0.3277, 0.636, 0.7783], ["La", 0.3979, 0.3881, 0.8584], ["O", 0.3385, 0.6662, 0.6524], ["O", 0.8522, 0.5166, 0.7453], ["O", 0.6652, 0.8312, 0.6519], ["O", 0.6048, 0.8458, 0.9066], ["La", 0.1805, 0.1612, 0.6873], ["O", 0.1726, 0.3298, 0.8558], ["O", 0.7079, 0.8596, 0.8453], ["La", 0.1042, 0.3791, 0.7327], ["O", 0.2193, 0.0266, 0.7761], ["O", 0.3547, 0.2032, 0.8936], ["Mg", 0.4288, 0.8211, 0.7338]]}, "structure_after_r2scan": {"lattice_angstrom": [[9.567, 5.524, 0.0], [-9.567, 5.524, 0.0], [0.0, 0.0, 45.873]], "sites_fractional": [["Ga", 0.0008, 0.4999, 0.614], ["Ga", 0.1657, 0.8368, 0.6109], ["Ga", 0.9973, 0.9994, 0.6132], ["Ga", 0.1667, 0.3303, 0.6097], ["Ga", 0.3331, 0.6682, 0.6115], ["Ga", 0.3319, 0.1655, 0.6112], ["Ga", 0.5008, 0.5037, 0.6102], ["Ga", 0.6667, 0.8344, 0.6117], ["Ga", 0.5, 0.0018, 0.6104], ["Ga", 0.6692, 0.336, 0.6109], ["Ga", 0.8334, 0.6665, 0.6129], ["Ga", 0.8293, 0.1628, 0.6092], ["N", 0.1652, 0.667, 0.5984], ["N", 0.3337, 0.0009, 0.5969], ["N", 0.1646, 0.1628, 0.5973], ["N", 0.3328, 0.5012, 0.5972], ["N", 0.4999, 0.8341, 0.5975], ["N", 0.5, 0.3352, 0.5977], ["N", 0.6684, 0.6684, 0.5976], ["N", 0.8327, 0.9982, 0.597], ["N", 0.6654, 0.1682, 0.5966], ["N", 0.8371, 0.5024, 0.5984], ["N", 0.9975, 0.8337, 0.5979], ["N", 0.9989, 0.3334, 0.5978], ["Ga", 0.166, 0.6664, 0.5556], ["Ga", 0.3333, 0.0001, 0.5548], ["Ga", 0.1659, 0.1653, 0.555], ["Ga", 0.3334, 0.5005, 0.5548], ["Ga", 0.5002, 0.8334, 0.5551], ["Ga", 0.4999, 0.3334, 0.5551], ["Ga", 0.6676, 0.6673, 0.5552], ["Ga", 0.8337, 0.9993, 0.5549], ["Ga", 0.6662, 0.1669, 0.5545], ["Ga", 0.8346, 0.501, 0.5556], ["Ga", 0.9992, 0.8335, 0.5555], ["Ga", 0.9999, 0.3342, 0.5552], ["N", 0.0, 0.5, 0.5411], ["N", 0.1667, 0.8333, 0.5411], ["N", 0.0, 0.0, 0.5411], ["N", 0.1667, 0.3333, 0.5411], ["N", 0.3333, 0.6667, 0.5411], ["N", 0.3333, 0.1667, 0.5411], ["N", 0.5, 0.5, 0.5411], ["N", 0.6667, 0.8333, 0.5411], ["N", 0.5, 0.0, 0.5411], ["N", 0.6667, 0.3333, 0.5411], ["N", 0.8333, 0.6667, 0.5411], ["N", 0.8333, 0.1667, 0.5411], ["Ga", 0.0, 0.5, 0.4984], ["Ga", 0.1667, 0.8333, 0.4984], ["Ga", 0.0, 0.0, 0.4984], ["Ga", 0.1667, 0.3333, 0.4984], ["Ga", 0.3333, 0.6667, 0.4984], ["Ga", 0.3333, 0.1667, 0.4984], ["Ga", 0.5, 0.5, 0.4984], ["Ga", 0.6667, 0.8333, 0.4984], ["Ga", 0.5, 0.0, 0.4984], ["Ga", 0.6667, 0.3333, 0.4984], ["Ga", 0.8333, 0.6667, 0.4984], ["Ga", 0.8333, 0.1667, 0.4984], ["N", 0.1667, 0.6667, 0.4844], ["N", 0.3333, 1.0, 0.4844], ["N", 0.1667, 0.1667, 0.4844], ["N", 0.3333, 0.5, 0.4844], ["N", 0.5, 0.8333, 0.4844], ["N", 0.5, 0.3333, 0.4844], ["N", 0.6667, 0.6667, 0.4844], ["N", 0.8333, 1.0, 0.4844], ["N", 0.6667, 0.1667, 0.4844], ["N", 0.8333, 0.5, 0.4844], ["N", 0.0, 0.8333, 0.4844], ["N", 1.0, 0.3333, 0.4844], ["Ga", 0.1667, 0.6667, 0.4418], ["Ga", 0.3333, 1.0, 0.4418], ["Ga", 0.1667, 0.1667, 0.4418], ["Ga", 0.3333, 0.5, 0.4418], ["Ga", 0.5, 0.8333, 0.4418], ["Ga", 0.5, 0.3333, 0.4418], ["Ga", 0.6667, 0.6667, 0.4418], ["Ga", 0.8333, 1.0, 0.4418], ["Ga", 0.6667, 0.1667, 0.4418], ["Ga", 0.8333, 0.5, 0.4418], ["Ga", 0.0, 0.8333, 0.4418], ["Ga", 1.0, 0.3333, 0.4418], ["N", 0.0, 0.5, 0.4278], ["N", 0.1667, 0.8333, 0.4278], ["N", 0.0, 0.0, 0.4278], ["N", 0.1667, 0.3333, 0.4278], ["N", 0.3333, 0.6667, 0.4278], ["N", 0.3333, 0.1667, 0.4278], ["N", 0.5, 0.5, 0.4278], ["N", 0.6667, 0.8333, 0.4278], ["N", 0.5, 0.0, 0.4278], ["N", 0.6667, 0.3333, 0.4278], ["N", 0.8333, 0.6667, 0.4278], ["N", 0.8333, 0.1667, 0.4278], ["Ga", 0.0, 0.5, 0.3852], ["Ga", 0.1667, 0.8333, 0.3852], ["Ga", 0.0, 0.0, 0.3852], ["Ga", 0.1667, 0.3333, 0.3852], ["Ga", 0.3333, 0.6667, 0.3852], ["Ga", 0.3333, 0.1667, 0.3852], ["Ga", 0.5, 0.5, 0.3852], ["Ga", 0.6667, 0.8333, 0.3852], ["Ga", 0.5, 0.0, 0.3852], ["Ga", 0.6667, 0.3333, 0.3852], ["Ga", 0.8333, 0.6667, 0.3852], ["Ga", 0.8333, 0.1667, 0.3852], ["N", 0.1667, 0.6667, 0.3712], ["N", 0.3333, 1.0, 0.3712], ["N", 0.1667, 0.1667, 0.3712], ["N", 0.3333, 0.5, 0.3712], ["N", 0.5, 0.8333, 0.3712], ["N", 0.5, 0.3333, 0.3712], ["N", 0.6667, 0.6667, 0.3712], ["N", 0.8333, 1.0, 0.3712], ["N", 0.6667, 0.1667, 0.3712], ["N", 0.8333, 0.5, 0.3712], ["N", 0.0, 0.8333, 0.3712], ["N", 1.0, 0.3333, 0.3712], ["H", 0.3333, 1.0, 0.349], ["H", 0.1667, 0.1667, 0.349], ["H", 0.3333, 0.5, 0.349], ["H", 0.5, 0.8333, 0.349], ["H", 0.6667, 0.6667, 0.349], ["H", 0.6667, 0.1667, 0.349], ["H", 0.8333, 0.5, 0.349], ["H", 0.0, 0.8333, 0.349], ["H", 1.0, 0.3333, 0.349], ["Ga", 0.0014, 0.4989, 0.0004], ["Ga", 0.1707, 0.8347, 0.9971], ["Ga", 0.0037, 0.9981, 0.9983], ["Ga", 0.1632, 0.3293, 0.0002], ["Ga", 0.3313, 0.6644, 0.9997], ["Ga", 0.3385, 0.1713, 0.9978], ["Ga", 0.5034, 0.4991, 0.0004], ["Ga", 0.6636, 0.8322, 0.0096], ["Ga", 0.501, 0.0017, 0.0029], ["Ga", 0.6698, 0.336, 0.9989], ["Ga", 0.8336, 0.6705, 0.0008], ["Ga", 0.8298, 0.1635, 0.9986], ["N", 0.1678, 0.6677, 0.0137], ["N", 0.3325, 0.0019, 0.0133], ["N", 0.1679, 0.1653, 0.0133], ["N", 0.3329, 0.4975, 0.0136], ["N", 0.4959, 0.8302, 0.0157], ["N", 0.5038, 0.334, 0.0141], ["N", 0.6662, 0.6663, 0.0157], ["N", 0.8349, 0.9992, 0.0135], ["N", 0.6698, 0.17, 0.0146], ["N", 0.8348, 0.5027, 0.0136], ["N", 0.0047, 0.8345, 0.0136], ["N", 0.9971, 0.3293, 0.014], ["Ga", 0.1665, 0.6674, 0.056], ["Ga", 0.3316, 0.0003, 0.0559], ["Ga", 0.1676, 0.1667, 0.0558], ["Ga", 0.333, 0.4995, 0.0561], ["Ga", 0.4969, 0.8325, 0.0581], ["Ga", 0.5003, 0.3324, 0.0562], ["Ga", 0.6666, 0.6641, 0.0581], ["Ga", 0.8367, 0.003, 0.0571], ["Ga", 0.6679, 0.1684, 0.0566], ["Ga", 0.8333, 0.4997, 0.0561], ["Ga", 0.0017, 0.8339, 0.0559], ["Ga", 0.9999, 0.3331, 0.0563], ["N", 0.0, 0.5, 0.0706], ["N", 0.1667, 0.8333, 0.0706], ["N", 0.0, 0.0, 0.0706], ["N", 0.1667, 0.3333, 0.0706], ["N", 0.3333, 0.6667, 0.0706], ["N", 0.3333, 0.1667, 0.0706], ["N", 0.5, 0.5, 0.0706], ["N", 0.6667, 0.8333, 0.0706], ["N", 0.5, 0.0, 0.0706], ["N", 0.6667, 0.3333, 0.0706], ["N", 0.8333, 0.6667, 0.0706], ["N", 0.8333, 0.1667, 0.0706], ["Ga", 0.0, 0.5, 0.1132], ["Ga", 0.1667, 0.8333, 0.1132], ["Ga", 0.0, 0.0, 0.1132], ["Ga", 0.1667, 0.3333, 0.1132], ["Ga", 0.3333, 0.6667, 0.1132], ["Ga", 0.3333, 0.1667, 0.1132], ["Ga", 0.5, 0.5, 0.1132], ["Ga", 0.6667, 0.8333, 0.1132], ["Ga", 0.5, 0.0, 0.1132], ["Ga", 0.6667, 0.3333, 0.1132], ["Ga", 0.8333, 0.6667, 0.1132], ["Ga", 0.8333, 0.1667, 0.1132], ["N", 0.1667, 0.6667, 0.1272], ["N", 0.3333, 1.0, 0.1272], ["N", 0.1667, 0.1667, 0.1272], ["N", 0.3333, 0.5, 0.1272], ["N", 0.5, 0.8333, 0.1272], ["N", 0.5, 0.3333, 0.1272], ["N", 0.6667, 0.6667, 0.1272], ["N", 0.8333, 1.0, 0.1272], ["N", 0.6667, 0.1667, 0.1272], ["N", 0.8333, 0.5, 0.1272], ["N", 0.0, 0.8333, 0.1272], ["N", 1.0, 0.3333, 0.1272], ["Ga", 0.1667, 0.6667, 0.1698], ["Ga", 0.3333, 1.0, 0.1698], ["Ga", 0.1667, 0.1667, 0.1698], ["Ga", 0.3333, 0.5, 0.1698], ["Ga", 0.5, 0.8333, 0.1698], ["Ga", 0.5, 0.3333, 0.1698], ["Ga", 0.6667, 0.6667, 0.1698], ["Ga", 0.8333, 1.0, 0.1698], ["Ga", 0.6667, 0.1667, 0.1698], ["Ga", 0.8333, 0.5, 0.1698], ["Ga", 0.0, 0.8333, 0.1698], ["Ga", 1.0, 0.3333, 0.1698], ["N", 0.0, 0.5, 0.1838], ["N", 0.1667, 0.8333, 0.1838], ["N", 0.0, 0.0, 0.1838], ["N", 0.1667, 0.3333, 0.1838], ["N", 0.3333, 0.6667, 0.1838], ["N", 0.3333, 0.1667, 0.1838], ["N", 0.5, 0.5, 0.1838], ["N", 0.6667, 0.8333, 0.1838], ["N", 0.5, 0.0, 0.1838], ["N", 0.6667, 0.3333, 0.1838], ["N", 0.8333, 0.6667, 0.1838], ["N", 0.8333, 0.1667, 0.1838], ["Ga", 0.0, 0.5, 0.2265], ["Ga", 0.1667, 0.8333, 0.2265], ["Ga", 0.0, 0.0, 0.2265], ["Ga", 0.1667, 0.3333, 0.2265], ["Ga", 0.3333, 0.6667, 0.2265], ["Ga", 0.3333, 0.1667, 0.2265], ["Ga", 0.5, 0.5, 0.2265], ["Ga", 0.6667, 0.8333, 0.2265], ["Ga", 0.5, 0.0, 0.2265], ["Ga", 0.6667, 0.3333, 0.2265], ["Ga", 0.8333, 0.6667, 0.2265], ["Ga", 0.8333, 0.1667, 0.2265], ["N", 0.1667, 0.6667, 0.2404], ["N", 0.3333, 1.0, 0.2404], ["N", 0.1667, 0.1667, 0.2404], ["N", 0.3333, 0.5, 0.2404], ["N", 0.5, 0.8333, 0.2404], ["N", 0.5, 0.3333, 0.2404], ["N", 0.6667, 0.6667, 0.2404], ["N", 0.8333, 1.0, 0.2404], ["N", 0.6667, 0.1667, 0.2404], ["N", 0.8333, 0.5, 0.2404], ["N", 0.0, 0.8333, 0.2404], ["N", 1.0, 0.3333, 0.2404], ["H", 0.3333, 1.0, 0.2627], ["H", 0.1667, 0.1667, 0.2627], ["H", 0.3333, 0.5, 0.2627], ["H", 0.5, 0.8333, 0.2627], ["H", 0.6667, 0.6667, 0.2627], ["H", 0.6667, 0.1667, 0.2627], ["H", 0.8333, 0.5, 0.2627], ["H", 0.0, 0.8333, 0.2627], ["H", 1.0, 0.3333, 0.2627], ["O", 0.4403, 0.2223, 0.8287], ["La", 0.1586, 0.8561, 0.7313], ["O", 0.6957, 0.6722, 0.7119], ["La", 0.2037, 0.5296, 0.8848], ["O", 0.4531, 0.6688, 0.7415], ["O", 0.544, 0.3811, 0.7051], ["Mg", 0.7387, 0.1108, 0.7318], ["O", 0.0691, 0.5256, 0.8407], ["O", 0.9671, 0.1972, 0.6998], ["O", 0.1575, 0.3334, 0.9596], ["O", 0.0134, 0.492, 0.655], ["O", 0.344, 0.6631, 0.9598], ["O", 0.0272, 0.6885, 0.6971], ["O", 0.1774, 0.8239, 0.9569], ["Mg", 0.9833, 0.3227, 0.9435], ["O", 0.9986, 0.9974, 0.9584], ["O", 0.7489, 0.8296, 0.7697], ["Mg", 0.825, 0.0062, 0.6746], ["O", 0.6967, 0.2314, 0.7073], ["La", 0.4111, 0.9902, 0.7908], ["O", 0.8663, 0.201, 0.8445], ["Mg", 0.8042, 0.5996, 0.8693], ["O", 0.9927, 0.0315, 0.8149], ["O", 0.8226, 0.1571, 0.9584], ["O", 1.0, 0.4892, 0.9605], ["Mg", 0.789, 0.6686, 0.752], ["La", 0.3816, 0.049, 0.866], ["O", 0.0163, 0.9468, 0.7108], ["O", 0.9329, 0.0118, 0.8906], ["Mg", 0.9935, 0.1952, 0.8744], ["O", 0.8206, 0.1555, 0.6493], ["O", 0.5005, 0.5091, 0.6513], ["La", 0.8073, 0.4917, 0.695], ["Mg", 0.993, 0.8269, 0.6721], ["O", 0.3232, 0.0751, 0.7078], ["O", 0.8195, 0.6877, 0.9617], ["Mg", 0.1026, 0.7229, 0.8569], ["O", 0.4146, 0.6242, 0.8599], ["O", 0.8834, 0.1679, 0.7657], ["La", 0.7236, 0.0039, 0.8015], ["O", 0.4584, 0.7729, 0.804], ["O", 0.6657, 0.3331, 0.651], ["O", 0.9751, 0.7815, 0.7737], ["O", 0.7121, 0.3807, 0.8743], ["Mg", 0.9017, 0.9106, 0.8508], ["O", 0.5057, 0.0075, 0.6509], ["Mg", 0.654, 0.1563, 0.9443], ["La", 0.5502, 0.3838, 0.9255], ["La", 0.3628, 0.2735, 0.7797], ["O", 0.1684, 0.3286, 0.6498], ["O", 0.8264, 0.6682, 0.6533], ["La", 0.9888, 0.5912, 0.7934], ["O", 0.5479, 0.0818, 0.9067], ["O", 0.7777, 0.4163, 0.8057], ["O", 0.2291, 0.8691, 0.8278], ["O", 0.3501, 0.1977, 0.9581], ["O", 0.9787, 0.5982, 0.8883], ["O", 0.5902, 0.5059, 0.7665], ["La", 0.7859, 0.8479, 0.9328], ["Mg", 0.895, 0.3965, 0.8681], ["Mg", 0.5025, 0.3407, 0.6645], ["O", 0.3395, 0.8314, 0.6964], ["Mg", 0.6671, 0.6746, 0.6692], ["Mg", 0.1722, 0.6875, 0.6708], ["O", 0.9526, 0.7648, 0.8437], ["Mg", 0.082, 0.9048, 0.8097], ["Mg", 0.9933, 0.3083, 0.6635], ["O", 0.5866, 0.9859, 0.7591], ["O", 0.2939, 0.4195, 0.705], ["Mg", 0.4959, 0.5141, 0.7254], ["O", 0.6588, 0.9387, 0.7042], ["O", 0.1302, 0.5005, 0.7763], ["Mg", 0.5004, 0.8455, 0.6711], ["La", 0.9896, 0.0161, 0.7602], ["O", 0.3363, 0.4328, 0.9093], ["Mg", 0.4033, 0.785, 0.8434], ["La", 0.9708, 0.6466, 0.9355], ["Mg", 0.6512, 0.8024, 0.7329], ["O", 0.5132, 0.5102, 0.961], ["O", 0.3407, 0.1665, 0.6514], ["La", 0.0774, 0.3214, 0.811], ["O", 0.3413, 0.435, 0.8084], ["O", 0.9745, 0.3228, 0.901], ["La", 0.3883, 0.8498, 0.93], ["O", 0.7312, 0.6634, 0.9015], ["O", 0.5236, 0.2094, 0.7632], ["Mg", 0.6864, 0.3888, 0.7683], ["O", 0.5389, 0.9996, 0.8402], ["O", 0.2862, 0.7953, 0.7606], ["O", 0.6246, 0.5422, 0.8451], ["O", 0.5218, 0.9935, 0.9645], ["Mg", 0.5135, 0.2048, 0.7211], ["O", 0.6715, 0.331, 0.9584], ["O", 0.2868, 0.788, 0.88], ["Mg", 0.3259, 0.4962, 0.6659], ["La", 0.5756, 0.6451, 0.8058], ["Mg", 0.3418, 0.4963, 0.9484], ["La", 0.1746, 0.1628, 0.9284], ["Mg", 0.6039, 0.7056, 0.8763], ["O", 0.167, 0.8479, 0.6509], ["La", 0.6941, 0.0392, 0.878], ["O", 0.1657, 0.2534, 0.7571], ["O", 0.9854, 0.9933, 0.6535], ["Mg", 0.6697, 0.1706, 0.6669], ["Mg", 0.3396, 0.9917, 0.6707], ["Mg", 0.6405, 0.366, 0.8353], ["Mg", 0.3268, 0.6523, 0.7746], ["La", 0.3861, 0.3817, 0.8584], ["O", 0.3351, 0.668, 0.6521], ["O", 0.8473, 0.5199, 0.7459], ["O", 0.662, 0.8336, 0.652], ["O", 0.5957, 0.8366, 0.9075], ["La", 0.1763, 0.1641, 0.6884], ["O", 0.1613, 0.3255, 0.8574], ["O", 0.704, 0.8541, 0.8452], ["La", 0.0954, 0.3795, 0.733], ["O", 0.2168, 0.0279, 0.7772], ["O", 0.3483, 0.1982, 0.8941], ["Mg", 0.4425, 0.8435, 0.7319]]}, "definitions": "The barrier for holes is the channel's valence edge less the insulator's, and that for electrons is the insulator's conduction edge less the channel's. By our own rule, the glass's valence edge passes over one filled level for every 20 anions, which in oxides usually puts it 0.2 to 0.7 eV under the highest, and with nitrogen can put it further. Its conduction edge passes over up to as many empty levels that are spread over fewer than ten atoms.", "run_times": ["r²SCAN and HSE06 on the channel's crystal (4 atoms): 11 s on 16 vCPUs (Intel Xeon).", "melt, quench and vibrations of the glass with PET-MAD, 6 runs (110 atoms): 2,169 to 2,348 s each on 4 vCPUs (AMD EPYC).", "r²SCAN relaxation of the glass in the DFT code, 6 runs (110 atoms): 108 to 551 s each on 16 vCPUs (AMD EPYC).", "levels of the glass in the DFT code, once with HSE06 and twice with dielectric-dependent PBE0, 6 runs (110 atoms): 311 to 497 s each on 16 vCPUs (AMD EPYC).", "melt and quench of the insulator on the channel with PET-MAD, 10 runs (287 atoms): 1,175 to 1,809 s each on 16 vCPUs (AMD EPYC).", "r²SCAN relaxation of the stack in the DFT code, 10 runs (377 atoms): 331 to 1,487 s each on 16 vCPUs (AMD EPYC, Intel Xeon)."]}